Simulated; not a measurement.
{"fragment": "PH", "formula": "PH", "face": "θ-CuAl₂(001)", "about": "Part of a network of reactions for the thermal atomic layer deposition of CuAl2 on itself. The slab was cut from the crystal at rev-vdW-DF2's lattice (a = 6.044, c = 4.870 Å), and is 7.1 Å thick, with its lowest 55% of atoms held and Al outermost. In rev-vdW-DF2 it had the lowest surface energy of 29 endings of 9 low-index faces that aren't polar, each in its smallest cell, at chemical potentials midway between those of the film's equilibria with its two neighbouring solids. In rev-vdW-DF2's tests of this slab with Cl, CO and an adatom, a finer k-mesh than the energies' moved an energy of adsorption by up to 0.07 eV (5.8%), a wider cell (where the site was the same) by 0.02 eV (1.8%), and more held layers by 0.10 eV (8.0%), where the percentages are of those energies' mean size. The film is taken to be this form of the crystal, though it may grow in another, or be amorphous.", "method": "Plane-wave PAW DFT. rev-vdW-DF2 made the structures and vibrations, from starts that learned potentials proposed, and r²SCAN+rVV10, optB88-vdW and RPBE are single points on those structures. optB88-vdW is close kin to rev-vdW-DF2, so their agreement shows little, and RPBE has no dispersion, so it binds large fragments too weakly. A star marks what is adsorbed. Each fragment is alone in its cell on a clean face, where a film that grows is crowded and rough. Energies are electronic, with no zero-point energy unless they say so. The slab is Al64Cu24, with its lowest 48 atoms held, in a cell of 1.46 nm² by 22.5 Å, with a dipole correction. Its k-mesh is 3×3 for structures and 3×3 for energies, which are extrapolated from a Gaussian smearing of 0.2 eV. Each energy had a search for lower electronic states. rev-vdW-DF2's also tested for a magnet, and the other methods have spin only where it found one. Free molecules and solids were relaxed in rev-vdW-DF2 too, in cells and meshes of their own, and each method has one cutoff for them and the slab. Atoms count as bonded within 1.22 times the sum of their covalent radii plus 0.1 Å, and hollows of different stacking aren't told apart. Wavenumbers are with the slab held still, so by the reduced mass the stretch of a bond to one of its atoms is too low, by up to about half where that atom is much the lighter.", "search": "The learned potential PET-MAD relaxed 32 starts, which were made by docking it at random sites. It then tried 16 changes to the lowest. Another learned potential relaxed 48 more starts. DFT relaxed 2 of the proposed structures.", "known_errors": ["Against 9 binding energies of H, O and small molecules on Ru, Rh and Ir, derived from measurements, the mean absolute error was 0.33 eV (29% of the mean size) in rev-vdW-DF2, 0.49 (43%) in r²SCAN+rVV10, 0.33 (29%) in optB88-vdW and 0.29 (25%) in RPBE. In rev-vdW-DF2, all of them were too strong. RPBE's error is mostly that of NH₃ and two alkanes, which it binds too weakly or not at all. In rev-vdW-DF2, 7 differences between them of over 0.2 eV (0.61 on average) were 25% off, and 100% had the right sign. So rev-vdW-DF2 missed our pass mark (0.2 eV and 25%, with differences under 50% off and 85% right in sign). Trends between faces are barely tested. No measured case had a halogen, a precursor or a large ligand, or was on Mo or a compound.", "A random 75 early fragments were searched again, about three times as hard and from another seed. In rev-vdW-DF2 that found a state over 0.1 eV lower (3% of a mean formation energy) in 6 of them, by at most 0.8 eV. The larger ones among them had had about 50 to 65 starts on PET-MAD, where later ones have 112."], "first_starts_that_became_something_else_on_PET-MAD": {"H* + P*": 3}, "formation_energy_eV": {"reaction": "PH3(g) → PH* + H2(g)", "rev-vdW-DF2": -1.21, "r²SCAN+rVV10": -1.35, "optB88-vdW": -1.24, "RPBE": -0.92, "range": "0.43 eV, 36% of their mean size (0.14 eV without RPBE)", "signs": "agree"}, "in_rev-vdW-DF2": {"bonded": "P to 3 Al", "bonds_to_the_slab_Å": {"P1–Al(s)": [2.38, 2.38, 2.49]}, "own_bonds_Å": {"P1–H2": 1.43}, "bader_charge_e": -1.43, "bader_charges_e": {"P1": -1.02, "H2": -0.41}, "work_function_eV": {"clean": 4.06, "with_it": 3.99}, "largest_move_of_a_slab_atom_Å": 0.47, "wavenumbers_cm-1": "178 241 263 440 450 2252", "poses_and_their_eV_above_it_on_the_structures_mesh": [["P to 3 Al", 0.0], ["P to 2 Al", 0.02]], "structure_Å": "P1 0.00 0.00 1.62; H2 0.28 0.29 2.99; Al(s) 1.76 -0.71 0.17; Al(s) -1.48 -1.48 0.26; Al(s) -0.71 1.75 0.17"}, "run_times": ["a search for a fragment's poses with the learned potential PET-MAD (90 atoms): 176 s on 16 vCPUs (AMD EPYC).", "relaxations with a learned potential, and not DFT (90 atoms): 6 s on one shared H100.", "rev-vdW-DF2 relaxation of a slab, 3 runs (88 to 90 atoms): 45 to 96 s each on 16 vCPUs (AMD EPYC).", "rev-vdW-DF2 single point on a slab, with a search for lower electronic states, 4 runs (88 to 90 atoms): 23 to 253 s each on 16 vCPUs (AMD EPYC).", "r²SCAN+rVV10 single point on a slab, with a search for lower electronic states, 2 runs (88 to 90 atoms): 96 to 102 s each on 16 vCPUs (AMD EPYC).", "optB88-vdW single point on a slab, with a search for lower electronic states, 2 runs (88 to 90 atoms): 29 to 73 s each on 16 vCPUs (AMD EPYC).", "RPBE single point on a slab, with a search for lower electronic states, 2 runs (88 to 90 atoms): 28 to 36 s each on 16 vCPUs (AMD EPYC).", "rev-vdW-DF2 force constants of an adsorbate by finite differences in the DFT code (90 atoms): 275 s on 16 vCPUs (AMD EPYC)."]}